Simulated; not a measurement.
{"formula": "AcAs", "space_group": "Fm-3m", "property": "refractive index and optical absorption", "method": {"name": "r²SCAN+rVV10 by independent particles, moved to HSE06's gap, without excitons, local fields, phonons or spin–orbit coupling", "program": "dft", "known_error": "In our test on PbTe, whose gap spin–orbit coupling nearly closes, this method falsely made it a solar cell of 28% efficiency."}, "notes": ["The remaining notes are on the crystal's structure and ground state.", "With spin–orbit coupling a gap in r²SCAN+rVV10 is usually too narrow, so it needn't be nearer the real one than the gap without."], "caution": "Some of these results are doubtful; see the notes after them.", "structure": {"cell": {"a": 6.417}, "sites": [["Ac", "4a", 0, 0, 0], ["As", "4b", 0.5, 0.5, 0.5]], "relaxed_in": "r²SCAN+rVV10", "starting_structure": "a calculated one, made by putting other elements into a structure from the Materials Project or the Crystallography Open Database and relaxing it with the learned potential PET-OMat"}, "values": {"refractive_index_at_long_wavelengths": 3.65, "electronic_permittivity": 13.3, "refractive_index_at_589_nm": 3.14, "abbe_number": null, "onset_of_direct_absorption_at_1_per_μm_eV": 0.7, "onset_above_band_gap_eV": 0.28, "onset_of_direct_absorption_at_10_per_μm_eV": 1.0, "direct_absorption_at_589_nm_per_μm": 22, "efficiency_of_an_ideal_solar_cell_0.5_μm_thick_by_direct_absorption_percent": 9.4}, "ground_state": {"method": "r²SCAN+rVV10", "program": "dft", "energy_above_hull_meV_per_atom": 0, "magnetic_order": "none"}, "notes_on_the_results": {"notes": ["Spin–orbit coupling takes much of HSE06's least direct gap, so this spectrum, which lacks it, may be far from the real one.", "Every transition is moved up by 0.21 eV, which makes the least direct gap 0.70 eV, as in HSE06. The band gap in HSE06 is 0.42 eV, and without phonons nothing is absorbed between the two.", "The transition across r²SCAN+rVV10's least direct gap, at X, is allowed: its Kane energy 2|p|²/m is 2.49 eV, as a mean over polarisations. That is summed over the 2 transitions within about 0.03 eV of the lowest.", "Up to 8 eV, the mean ε₂, smoothed by 0.1 eV, has peaks of 7.5 at 1.1 eV and 11 at 5.3 eV.", "Light of 589 nm lies above the direct gap, so the index there is the real part of a complex one, which we haven't tested and which can change fast with the wavelength. The index doesn't rise from 656 nm to 486, where it is 3.18 and 2.97, so it has no Abbe number.", "Sunlight (AM1.5G) offers 66.8 mA/cm² above the band gap of 0.42 eV, of which a film 500 nm thick on a mirror, with no reflection at its front, absorbs 60.6 by direct transitions. With only the radiative loss of a perfect absorber with that gap, a film's efficiency would be 9.4%.", "Spin–orbit coupling, which is left out, narrows the least direct gap by 0.31 eV, and may move the onsets by as much. A solar cell's efficiency could be far from this one.", "The onsets share the error of HSE06's gap. In our tests on 27 semiconductors to which it gave under 1 eV, HSE06 missed the measured gap by 0.2 eV on average.", "The remaining notes are on the crystal's structure and ground state.", "In r²SCAN+rVV10, a gap as narrow as this crystal's is often half the real one, or less."]}, "run_times": {"this_property": ["HSE06 single point (2 atoms, 6×6×6 k-mesh): 11 s on 16 vCPUs (Intel Xeon).", "HSE06 single point with band energies (2 atoms, 6×6×6 k-mesh, bands at 3 k-points): 12 s on 16 vCPUs (AMD EPYC).", "r²SCAN+rVV10 single point with independent-particle optics, 2 runs (2 atoms, 8×8×8 k-mesh): 8 s (1 k-point for the optics, 16 empty bands) and 23 s (25 empty bands, k·p interpolation between the k-points) on 4 vCPUs (Intel Xeon).", "Together these used 8.2 vCPU-minutes."]}}